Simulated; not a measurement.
{"stack_from_the_bottom_up": "Mo-terminated Mo3Al(001) | about 7.5 O atoms per nm² | AlMo2-terminated Mo3Al(001)", "subject": "The electrical resistance and the adhesion of a join that holds foreign atoms, such as an etch, a precursor or the air leaves, as at the floor of a via in a chip's wiring.", "series": ["Conductors on both sides of about 7.5 O atoms per nm² (what changes is the conductor)", "O between two crystals of Mo-terminated Mo3Al(001) (what changes is its amount)", "About 7.5 foreign atoms per nm² between two crystals of Mo-terminated Mo3Al(001) (what changes is their element)"], "method": {"structure": "Plane-wave PAW r²SCAN in our DFT code, at 0 K, with a smooth cutoff centred on 540 eV and no spin–orbit coupling. The slab has 102 atoms and 73 Å², with vacuum beyond it and a dipole correction. Its crystals share one plane lattice, at which each bulk was relaxed along the normal. Each lead's outer planes keep that bulk's spacing, and the upper ones move as one block. The rest was relaxed with 12 k-points in the plane and 0.2 eV of Gaussian smearing, without spin.", "search": "The learned potentials PET-MAD-XS and PET-MAD proposed forms, in 1,845 relaxations and short anneals. Those varied each crystal's translation and twin, the foreign atoms' places, those of a compound's unlike atoms, and the number of each lead's atoms at its face (by whole formula units), which come from or go to its bulk. The first, independent searches ended 0.00, 0.04, 0.09 and 0.10 J/m² over PET-MAD's lowest, and others went on from their forms, so a lower one may well exist. r²SCAN relaxed 12 forms, and the lowest that kept both leads' crystals whole is given. The faces, their orientation and the repeat were chosen, and the foreign atoms were kept at the join and from forming a gas's molecules, so their loss wasn't tried.", "resistance": "Landauer transmission at zero bias between two semi-infinite perfect crystals, from plane-wave PAW DFT in our DFT code, in r²SCAN, PBEsol and LAK (the meta-GGA of Lebeda, Aschebrock and Kümmel), all on one structure. The junction's potential comes from a slab of 246 atoms, with about 15 Å or more of each crystal, k-points that span 38 Å or more, a Gaussian smearing of 0.1 eV and no search for lower electronic states. Each crystal's potential comes from a bulk run of its own. The plane waves fade out smoothly around 540 eV in r²SCAN, 510 eV in PBEsol and 570 eV in LAK. The conductance per area, G, is averaged over the electrons' energies at 300 K, with the atoms at rest, and is summed over 72 inequivalent k-points in r²SCAN, on a fixed mesh of 14×10. With G₁ and G₂ the perfect crystals' ballistic conductances, the specific resistance is 1/G − (1/G₁ + 1/G₂)/2, a formula that takes the arriving electrons' directions to be randomised. 1 fΩ m² is 10⁻¹⁵ Ω m².", "adhesion": "The work of separation is the least that was found for a cut at the join, with the foreign atoms free to take any place on either face, so a fast crack may need more. The leads' atoms only relax after each such move, though that can rebuild a face. None comes from or goes to the bulk on parting, so the faces keep any vacancies of the join. The potentials relaxed 1,053 partings, and r²SCAN their best 6. Those came from two independent searches, whose works differed by 0.11 J/m² (3.7%). They tried other places for the foreign atoms only in cuts that ran among them or within about a plane of the nearest, though then from any depth, and only relaxed the other cuts. Each half keeps the stack's plane lattice, and was shaken and relaxed by r²SCAN, with no other search for reconstructions. The energies are single points with 24 k-points and 0.15 eV of smearing, extrapolated to none, each with a search for lower electronic states, which tries other magnetic orders in r²SCAN only. PBEsol and RPBE use r²SCAN's structures, scaled evenly to their own mean volume of the two leads."}, "checks_and_errors": {"resistance": "This method missed its lab check. On sharp joins of 27 pairs of elemental metals, the main method differed from the resistances measured in cold, mostly sputtered multilayers by a factor of 1.8 on average, with 16 too high, and several off by over threefold. A magnet counted by a quarter of the sum of its two spins' resistances. Without the 4 pairs that mix most in those samples the mean factor was 1.6. Where two pairs' measurements differ by over 75%, it ordered them rightly 83% of the time. Through a layer of h-BN it was many orders of magnitude under the one measurement, whose transferred sheet may not have been in clean contact. We found no usable measurement for a conducting liner, a residue or a compound's join. As a second code, SIESTA with TBtrans repeated 88 of our smaller junctions in PBEsol, on the same structures and by the same formula. Of those, 53 had a liner or residue, and 81 were drawn at random. It gave no result on 2 more. It hadn't finished 2 more. Our DFT code's whole resistance differed from SIESTA's by a median 1.9%, and by at most 17%.", "adhesion": "Works of adhesion missed our lab check, on 12 similar pairs, nearly all with Cu. Clean cells at 0 K differed from the measurements, most of which were made hot, by 99% of their size on average (10 too high).", "our_tests_of_these_stacks": "In 12 stacks, longer leads with refined k-points moved the resistance by under 4%, but by 9% through graphene. In eight, denser k-points moved the work by under 1%. The structure is far less sure. Nearly tied forms have differed twofold in resistance. In ten such joins a repeat of 1.6 to 2 times the area, with nearly the same amount, changed the resistance by a median 11% and by up to 33%. It changed the work by a median 11% and by up to 43%, except that the weakest join's doubled. Those changes include any misses of the searches. In 12 drawn at random, a search of twice the effort from another seed ended over 0.01 J/m² lower twice and higher twice, by up to 0.09 J/m² (about 4% of a typical work). ", "limits": "A join with foreign atoms is in the lowest form that was found with the conductors' faces free to rearrange, and not as a process would leave it. Leads of one conductor are aligned or twinned, so their clean join has no ordinary grain boundary and little or no resistance, whereas two conductors' has its own. The repeat is too small for wide islands. Semilocal functionals can make an oxide or a halide conduct too well."}, "layers_in_r²SCAN": {"lower Mo3Al": {"crystal": "A15", "surface_cells": 3, "principal_strains_in_the_plane_percent": [0.0, 0.0], "strain_along_the_normal_percent": 0.0}, "O": {"atoms": {"O": 6}, "atoms_per_nm2": 8.2, "range_of_their_heights_A": 2.06}, "upper Mo3Al": {"crystal": "A15", "surface_cells": 3, "principal_strains_in_the_plane_percent": [0.0, 0.0], "strain_along_the_normal_percent": 0.0, "least_angle_between_its_closest_rows_and_those_of_the_crystal_below_deg": 0}, "the_conductor's_atoms_at_the_join_beyond_two_perfect_faces": 0}, "resistance": {"by_method": {"r²SCAN": {"specific_resistance_fOhm_m2": 2.91, "conductance_per_fOhm_m2": 0.2137, "perfect_crystal's_ballistic_conductance_per_fOhm_m2": 0.564, "percent_of_channels_reflected": 62.1, "change_in_the_resistance_on_every_other_k_point_percent": -0.5}, "PBEsol": {"specific_resistance_fOhm_m2": 2.88, "conductance_per_fOhm_m2": 0.2136, "perfect_crystal's_ballistic_conductance_per_fOhm_m2": 0.556, "percent_of_channels_reflected": 61.5, "change_in_the_resistance_on_every_other_k_point_percent": -0.5}, "LAK": {"specific_resistance_fOhm_m2": 2.88, "conductance_per_fOhm_m2": 0.2174, "perfect_crystal's_ballistic_conductance_per_fOhm_m2": 0.581, "percent_of_channels_reflected": 62.6, "change_in_the_resistance_on_every_other_k_point_percent": -2.1}}, "range_across_methods_as_percent_of_their_mean": 1.0, "what_it_adds_to_a_via_of_10_by_10_nm_in_r²SCAN_ohm": 29.1}, "adhesion": {"the weakest cut": {"work_of_separation_J_m2": {"r²SCAN": 2.9, "PBEsol": 2.92, "RPBE": 2.04}, "O_atoms_on_each_half": {"lower": 3, "upper": 3}, "outer_layers_of_each_relaxed_half_ending_at_its_face": {"lower": "6 Mo + 3 Al / 3 Mo / 6 Mo + 3 Al / 3 O + 1 Mo", "upper": "6 Mo + 3 Al / 3 Mo / 8 Mo + 1 Al / 1 O / 2 Al + 2 O"}, "work_functions_of_the_parted_faces_in_r²SCAN_eV": {"lower half": 5.07, "upper half": 4.63}}}, "other_low_forms": [{"r²SCAN_energy_over_the_given_form_J_m2": 0.007, "r²SCAN_specific_resistance_fOhm_m2": 2.87}, {"r²SCAN_energy_over_the_given_form_J_m2": 0.014, "r²SCAN_specific_resistance_fOhm_m2": 2.61}], "with_copper_for_comparison": {"Cu(111) | about 7.5 O atoms per nm² | Cu(111)": {"specific_resistance_fOhm_m2": {"r²SCAN": 1.27, "PBEsol": 1.19, "LAK": 1.32}, "work_of_separation_J_m2": {"r²SCAN": 1.55, "PBEsol": 1.49, "RPBE": 0.67}}}, "bonds_and_charges_in_r²SCAN": {"O": {"its_atoms": {"O": {"atoms": 6, "mean_bader_charge_e": -1.48, "mean_hirshfeld_moment_muB": 0.0}}, "their_neighbours": {"O-O": {"shortest_A": 2.42}, "O-Al": {"shortest_A": 1.77, "within_2.24_A": {"for_each_atom": 1.7, "mean_A": 1.84}}, "O-Mo": {"shortest_A": 2.03, "within_2.53_A": {"for_each_atom": 2.5, "mean_A": 2.1}}}, "the_leads'_atoms_within_its_range_of_heights": {"Mo": {"atoms": 1, "mean_bader_charge_e": -0.04, "mean_hirshfeld_moment_muB": 0.02}, "Al": {"atoms": 2, "mean_bader_charge_e": 1.65, "mean_hirshfeld_moment_muB": 0.0}}, "the_leads'_atoms_that_it_touches_beyond_that_range": {"Mo": {"atoms": 11, "mean_bader_charge_e": 0.02, "mean_hirshfeld_moment_muB": 0.0}, "Al": {"atoms": 2, "mean_bader_charge_e": 1.98, "mean_hirshfeld_moment_muB": 0.0}}}, "the leads' deeper relaxed planes": {"lower Mo3Al": {"Mo": {"atoms": 13, "mean_bader_charge_e": -0.4, "mean_hirshfeld_moment_muB": 0.0}, "Al": {"atoms": 5, "mean_bader_charge_e": 1.17, "mean_hirshfeld_moment_muB": 0.0}}, "upper Mo3Al": {"Mo": {"atoms": 17, "mean_bader_charge_e": -0.34, "mean_hirshfeld_moment_muB": 0.0}, "Al": {"atoms": 6, "mean_bader_charge_e": 1.25, "mean_hirshfeld_moment_muB": 0.0}}}, "net_bader_charge_e_per_nm2": {"O": -12.1}}, "notes": ["From the bottom up, the repeat's layers of atoms around the O are 3 Mo / 6 Mo + 3 Al / 3 Mo / 6 Mo + 3 Al + 1 O (over 0.7 Å) / 4 O + 2 Al + 1 Mo (over 0.8 Å) / 8 Mo + 1 Al + 1 O (over 0.7 Å) / 3 Mo / 6 Mo + 3 Al / 3 Mo, with 1.3, 1.3, 1.3, 1.5, 1.4, 1.3, 1.2 and 1.2 Å between their mean heights. The plane there that the fewest bonds between the leads' atoms cross has 48% as many as in the lower crystal, counting a bond as fading from 2.85 to 3.18 Å.", "r²SCAN found moments of up to 0.5 μB in the stack and 0.5 μB in the upper half, counting the slab's far faces. The other methods' single points lost them, so those moments may be an artefact of r²SCAN."], "structure": {"about": "The relaxed slab. Its first 21 atoms and its next 15 are perfect crystal, which the lower and the upper lead continue.", "cell_A": [[6.9949, 0.0, 0.0], [-3.4975, 10.4924, 0.0], [0.0, 0.0, 33.0]], "atoms_A": [["Mo", -0.874, 7.869, 8.973], ["Mo", 6.121, 0.874, 8.973], ["Mo", 2.623, 4.372, 8.973], ["Mo", -2.623, 9.618, 8.973], ["Mo", 4.372, 2.623, 8.973], ["Mo", 0.874, 6.121, 8.973], ["Al", 3.497, 0.0, 8.973], ["Al", 0.0, 3.497, 8.973], ["Al", 3.497, 6.995, 8.973], ["Mo", 1.749, 1.749, 7.737], ["Mo", -1.749, 5.246, 7.737], ["Mo", 1.749, 8.744, 7.737], ["Mo", -0.874, 9.618, 6.5], ["Mo", -0.874, 2.623, 6.5], ["Mo", 2.623, 6.121, 6.5], ["Mo", 4.372, 0.874, 6.5], ["Mo", 0.874, 4.372, 6.5], ["Mo", -2.623, 7.869, 6.5], ["Al", 0.0, 0.0, 6.5], ["Al", 3.497, 3.497, 6.5], ["Al", 0.0, 6.995, 6.5], ["Mo", 1.696, 1.882, 23.041], ["Mo", 1.696, 8.877, 23.041], ["Mo", 5.194, 5.379, 23.041], ["Al", -0.052, 3.631, 24.278], ["Al", 3.445, 0.133, 24.278], ["Al", 3.445, 7.128, 24.278], ["Mo", 2.571, 4.505, 24.278], ["Mo", 6.068, 1.008, 24.278], ["Mo", -0.927, 8.002, 24.278], ["Mo", 0.822, 6.254, 24.278], ["Mo", 4.319, 2.756, 24.278], ["Mo", -2.676, 9.751, 24.278], ["Mo", 1.696, 1.882, 25.514], ["Mo", 1.696, 8.877, 25.514], ["Mo", 5.194, 5.379, 25.514], ["Mo", -0.01, 7.134, 16.681], ["Mo", 6.901, 0.168, 16.582], ["Mo", 1.741, 8.795, 15.353], ["Mo", -0.922, 7.851, 14.073], ["Mo", 6.091, 0.814, 13.86], ["Mo", 2.619, 4.406, 13.698], ["Mo", -2.645, 9.632, 13.981], ["Mo", 4.318, 2.598, 13.765], ["Mo", 0.912, 6.282, 13.913], ["Al", -0.02, 10.434, 13.996], ["Al", 0.121, 3.366, 13.916], ["Al", 3.461, 7.085, 13.98], ["Mo", 1.821, 1.741, 12.655], ["Mo", 5.18, 5.285, 12.669], ["Mo", 1.725, 8.757, 12.767], ["Mo", -0.874, 9.607, 11.471], ["Mo", -0.867, 2.608, 11.427], ["Mo", 2.627, 6.132, 11.453], ["Mo", 4.366, 0.855, 11.464], ["Mo", 0.853, 4.377, 11.416], ["Mo", -2.625, 7.867, 11.481], ["Al", 3.495, 10.473, 11.446], ["Al", 3.51, 3.502, 11.339], ["Al", -0.004, 7.013, 11.47], ["Mo", 1.731, 1.723, 10.178], ["Mo", -1.734, 5.277, 10.19], ["Mo", 1.744, 8.739, 10.203], ["Al", 3.556, 3.675, 16.94], ["Al", -1.76, 5.557, 15.486], ["Al", 1.801, 1.557, 15.244], ["Mo", 6.042, 2.814, 17.159], ["Mo", -0.957, 9.713, 16.675], ["Mo", 2.535, 6.317, 16.859], ["Mo", 0.769, 4.458, 17.053], ["Mo", 4.382, 0.754, 16.791], ["Mo", 4.26, 8.004, 16.711], ["Mo", 1.603, 1.817, 18.159], ["Mo", 1.682, 8.873, 18.008], ["Mo", -1.727, 5.398, 18.163], ["Al", -0.034, 3.636, 19.499], ["Al", 3.432, 0.116, 19.282], ["Al", 3.436, 7.15, 19.294], ["Mo", 2.586, 4.52, 19.376], ["Mo", 6.061, 1.001, 19.326], ["Mo", -0.927, 8.014, 19.266], ["Mo", 0.819, 6.278, 19.318], ["Mo", 4.294, 2.758, 19.405], ["Mo", -2.699, 9.751, 19.226], ["Mo", 1.704, 1.844, 20.571], ["Mo", 1.687, 8.878, 20.507], ["Mo", 5.176, 5.421, 20.566], ["Al", 3.446, 3.634, 21.848], ["Al", 6.938, 0.115, 21.807], ["Al", -0.048, 7.143, 21.815], ["Mo", 6.061, 2.741, 21.855], ["Mo", -0.931, 9.753, 21.804], ["Mo", 2.577, 6.263, 21.82], ["Mo", 0.833, 4.517, 21.863], ["Mo", 4.314, 0.992, 21.825], ["Mo", -2.674, 8.004, 21.805], ["O", -0.035, 2.032, 15.406], ["O", 5.579, 4.157, 14.382], ["O", 1.007, 4.535, 15.01], ["O", 4.477, 2.536, 15.818], ["O", 2.049, 2.89, 16.44], ["O", 3.503, 4.918, 15.598]]}, "run_times": ["r²SCAN relaxation of a bulk crystal, in our DFT code (8 atoms): 10 s on 16 vCPUs (AMD EPYC).", "r²SCAN relaxation of the bulk crystals on their common plane lattice, in our DFT code (8 atoms): 10 s on 16 vCPUs (AMD EPYC).", "search for the stack's forms with the learned potentials PET-MAD-XS and PET-MAD, 7 runs (102 atoms): 1,445 to 3,190 s each on 16 vCPUs (AMD EPYC).", "r²SCAN relaxation of the stack, in our DFT code, 12 runs (102 atoms): 434 to 1,866 s each on 16 vCPUs (AMD EPYC, Intel Xeon).", "r²SCAN single point, in our DFT code, in which at least one calculation stopped for want of memory, 2 runs: 429 to 3,819 s each on 16 vCPUs (AMD EPYC 9R45, Intel Xeon).", "r²SCAN single point, in our DFT code, 2 runs (102 atoms): 212 to 254 s each on one H100.", "r²SCAN single point, in our DFT code, 3 runs (49 to 102 atoms): 3,715 to 6,292 s each on 16 vCPUs (AMD EPYC, Intel Xeon).", "search for the weakest cut with the learned potentials PET-MAD-XS and PET-MAD, 2 runs (102 atoms): 268 to 488 s each on 16 vCPUs (AMD EPYC).", "r²SCAN relaxation of one of the parted halves, in our DFT code, 12 runs (46 to 56 atoms): 86 to 286 s each on 16 vCPUs (AMD EPYC, Intel Xeon).", "PBEsol relaxation of a bulk crystal, in our DFT code (8 atoms): 22 s on 16 vCPUs (Intel Xeon).", "PBEsol single point, in our DFT code, 2 runs (49 to 53 atoms): 250 to 460 s each on 16 vCPUs (AMD EPYC, Intel Xeon).", "RPBE relaxation of a bulk crystal, in our DFT code (8 atoms): 33 s on 16 vCPUs (Intel Xeon).", "RPBE single point, in our DFT code, 2 runs (49 to 53 atoms): 502 to 559 s each on 16 vCPUs (AMD EPYC 9755, Intel Xeon).", "PBEsol single point, in our DFT code (102 atoms): 21 s on one H100.", "RPBE single point, in our DFT code (102 atoms): 27 s on one H100.", "r²SCAN transmission in our DFT code, 3 runs (246 atoms): 169 to 173 s each on one H100.", "PBEsol transmission in our DFT code (246 atoms): 153 s on one H100.", "LAK transmission in our DFT code (246 atoms): 164 s on one H100."]}